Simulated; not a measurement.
{"formula": "Sc6Rh2Au", "space_group": "Immm", "property": "plasma frequency and Fermi velocity", "method": {"name": "r²SCAN", "program": "The DFT code and BoltzTraP2 26.3.1", "known_error": "In our tests on 28 metals, its plasma frequencies missed the measured ones by 13% in the median and were mostly too high, most of all in the magnets Fe and FeSn, at 1.7 and 2.6 times the measured."}, "notes": ["BoltzTraP2 interpolated the bands from 244 irreducible k-points. The sums over the Fermi surface are at 300 K, without spin–orbit coupling. The plasma frequency is Drude's, unscreened. All electrons are taken to have one mean free path λ, which isn't calculated. Correlations that make electrons heavier are left out."], "values": {"plasma_frequency_eV": 1.48, "rms_fermi_velocity_1e5_m_per_s": 1.41, "resistivity_times_mean_free_path_1e-16_ohm_m2": 35.6, "lowest_plasma_frequency_eV": 1.18, "highest_plasma_frequency_eV": 1.61, "resistivity_times_mean_free_path_along_best_axis_1e-16_ohm_m2": 30.3, "resistivity_times_mean_free_path_along_worst_axis_1e-16_ohm_m2": 46.9}, "structure": {"cell": {"a": 8.727, "b": 8.784, "c": 9.547}, "sites": [["Sc", "8l", 0, 0.2014, 0.1686], ["Sc", "8m", 0.3041, 0, 0.2434], ["Sc", "8n", 0.3185, 0.2813, 0], ["Rh", "4e", 0.1648, 0, 0], ["Rh", "4i", 0, 0, 0.3628], ["Au", "2b", 0, 0.5, 0.5], ["Au", "2d", 0.5, 0, 0.5]], "relaxed_in": "r²SCAN", "starting_structure": "a calculated one from the Alexandria database"}, "ground_state": {"method": "r²SCAN", "program": "dft", "energy_above_hull_meV_per_atom": 51, "magnetic_order": "none"}, "notes_on_the_results": {"notes": ["The plasma frequency is 1.61 eV along c, 1.60 along b and 1.18 along a, with a root mean square of 1.48. On their own k-mesh, these sums have 0.85 states per eV and atom at the Fermi level.", "The resistivity times λ is 30.3 × 10⁻¹⁶ Ω m² along c, 33.2 along b and 46.9 along a, with a harmonic mean of 35.6."]}, "run_times": {"this_property": ["r²SCAN single point with band energies, 5 runs (18 atoms, 5×5×5 k-mesh): from 9 s (bands at 38 k-points) to 60 s (bands at 320 k-points) on 16 vCPUs, summing to 2.4 min.", "BoltzTraP2, band interpolation and Boltzmann transport, 3 runs (18 atoms, 11 bands): from 5 s (38 irreducible k-points) to 6 s (102 irreducible k-points) on 4 vCPUs (Intel Xeon), summing to 16 s.", "Together these used 39 vCPU-minutes."]}}